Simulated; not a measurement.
{"formula": "ZnSnAs2", "space_group": "I-42d", "property": "lattice thermal conductivity", "of": {"temperature_K": 600}, "method": {"name": "the phonons' Boltzmann equation with three-phonon, four-phonon and isotope scattering, and wave-like tunnelling between branches, on forces from r²SCAN+rVV10", "program": "The DFT code, phono3py 4.13 and FourPhonon 1.3, with our own scripts for the force constants", "known_error": "In our test of r²SCAN near 300 K on 44 crystals that are bonded in three dimensions, it lay typically 13% above single crystals' measured values and 50% above polycrystals', and one in ten was off by a factor of 2."}, "notes": ["The conductivity is a mean over directions, for the perfect lattice as it is at 0 K, whether or not that survives to this temperature.", "The strongest bonds set the cubic forces' share, which says little of a loosely held atom.", "The carriers' medians are weighted by the heat that each mode carries, and that of the free path needn't be the product of the other two. These medians follow whichever modes still carry the heat, so more scattering can raise them.", "Branches are counted from the lowest at each wavevector.", "The phonons' mesh has 1,210 wavevectors, and a listed mode's share of the heat is that of all its equivalent wavevectors together. The modes nearest Γ also stand for the longer waves that the mesh misses, so their shares, and those of the lowest frequencies, depend on the mesh. The four-phonon rates are sampled at random, so the lifetime and share of a mode that is scattered mostly that way can be far off.", "Tunnelling between branches is in the conductivity, and is left out of the shares of the heat and of the medians. Tunnelling isn't calculated again for any figure in grains, with one isotope or without four-phonon scattering.", "The grains' walls are taken to scatter every phonon.", "Wavevectors q are in the reciprocal axes of the conventional cell.", "The values leave out spin–orbit coupling.", "The remaining notes are on the crystal's structure and ground state.", "The ground state's two gaps alone don't show whether spin–orbit coupling has inverted the bands."], "caution": "Some of these results are doubtful; see the notes after them.", "values": {"conductivity_W_per_m_K": 7.8, "conductivity_by_axis_W_per_m_K": {"a": 7.7, "b": 7.7, "c": 8.0}, "isotopically_pure_conductivity_W_per_m_K": 7.9, "conductivity_in_100_nm_grains_W_per_m_K": 4.0, "lattice_thermal_diffusivity_mm2_per_s": 4.8, "isochoric_heat_capacity_MJ_per_m3_K": 1.63, "heat_carriers": {"median_free_path_nm": 100, "median_speed_km_per_s": 2.3, "median_lifetime_ps": 44, "percent_of_heat_capacity_that_carries_half_the_heat": 0.94}, "frequency_below_which_heat_is_carried_cm-1": {"50%": 40, "90%": 99}, "percent_of_heat_by_frequency_cm-1": {"0 to 20": 10, "20 to 40": 39, "40 to 60": 29, "60 to 80": 7, "80 to 100": 6, "100 to 120": 5, "over 120": 5}, "percent_of_heat_by_branch": {"1": 29, "2": 26, "3": 24, "4": 2, "5": 1, "6": 2, "7 to 24": 16}, "modes_that_carry_the_most_heat": [{"branch": 3, "at": "q = (1/11, 0, 0)", "equivalent_wavevectors": 4, "frequency_cm-1": 21, "speed_km_per_s": 4.1, "lifetime_ps": 170, "percent_of_heat": 4.7}, {"branch": 3, "at": "q = (1/11, 0, 1/5)", "equivalent_wavevectors": 8, "frequency_cm-1": 35, "speed_km_per_s": 4.4, "lifetime_ps": 72, "percent_of_heat": 4.0}, {"branch": 1, "at": "q = (1/11, 0, 1/5)", "equivalent_wavevectors": 8, "frequency_cm-1": 15, "speed_km_per_s": 2.0, "lifetime_ps": 230, "percent_of_heat": 2.6}, {"branch": 3, "at": "q = (0, 0, 1/5)", "equivalent_wavevectors": 2, "frequency_cm-1": 24, "speed_km_per_s": 4.2, "lifetime_ps": 150, "percent_of_heat": 2.4}, {"branch": 3, "at": "q = (1/11, 1/11, 1/5)", "equivalent_wavevectors": 8, "frequency_cm-1": 44, "speed_km_per_s": 4.6, "lifetime_ps": 44, "percent_of_heat": 2.4}, {"branch": 1, "at": "q = (1/11, 0, 0)", "equivalent_wavevectors": 4, "frequency_cm-1": 14, "speed_km_per_s": 2.7, "lifetime_ps": 190, "percent_of_heat": 2.2}, {"branch": 3, "at": "q = (1/11, 1/11, 0)", "equivalent_wavevectors": 4, "frequency_cm-1": 34, "speed_km_per_s": 4.4, "lifetime_ps": 81, "percent_of_heat": 2.2}, {"branch": 2, "at": "q = (1/11, 0, 1/5)", "equivalent_wavevectors": 8, "frequency_cm-1": 22, "speed_km_per_s": 2.7, "lifetime_ps": 97, "percent_of_heat": 2.1}], "heat_capacity_weighted_anharmonic_linewidth_percent_of_frequency": 2.6, "cubic_forces_at_classical_thermal_displacements_percent_of_harmonic": 25, "four_phonon_percent_of_heat_carrying_phonons_scattering": 21, "tunnelling_percent_of_conductivity": 3}, "structure": {"cell": {"a": 5.84, "c": 11.715}, "sites": [["Zn", "4a", 0, 0, 0], ["Sn", "4b", 0, 0, 0.5], ["As", "8d", 0.2262, 0.25, 0.125]], "relaxed_in": "r²SCAN+rVV10", "starting_structure": "a measured one from the Crystallography Open Database"}, "ground_state": {"method": "r²SCAN+rVV10", "program": "dft", "energy_above_hull_meV_per_atom": 0, "magnetic_order": "none"}, "notes_on_the_results": {"notes": ["The force constants were fitted to the forces in 140 randomly displaced supercells, without the long-range forces of Born charges, which couldn't be calculated.", "The conductivity would be 28% higher without four-phonon scattering, and 1% lower in the relaxation-time approximation.", "Our own correction for the longest sound waves, which phono3py's mesh samples poorly, gives 12% of the conductivity.", "A separate calculation of its harmonic spectrum, by frozen waves, found no imaginary mode at its own wavevectors.", "The remaining notes are on the crystal's structure and ground state.", "In r²SCAN+rVV10, a gap as narrow as this crystal's is often half the real one, or less."]}, "run_times": {"this_property": ["Drawing of randomly displaced supercells: 1 s on 4 vCPUs (Intel Xeon).", "r²SCAN+rVV10 single point, 116 runs: from 14 s (24 atoms, 18 k-points) to 1.7 min (40 atoms, 12 k-points) on 16 vCPUs, summing to 51 min.", "r²SCAN+rVV10 single point, 28 runs (24 atoms): from 36 s to 1.7 min (both of those: 12 k-points) on 4 vCPUs, summing to 36 min.", "r²SCAN DFPT permittivity and Born charges with their ground state, 2 runs (8 atoms): 29 min (200 k-points, 7,488-point k-mesh for the field's response in a reduced basis) and 57 min (800 k-points, 13,600-point k-mesh for the field's response in a reduced basis) on 32 vCPUs (AMD EPYC).", "phono3py and FourPhonon, phonon Boltzmann transport with three-phonon scattering and randomly sampled four-phonon processes, after a fit of force constants to given forces (8 atoms, 1,210 three-phonon q-points): 95 s on 16 vCPUs (AMD EPYC).", "Together these used 62 vCPU-hours."]}}